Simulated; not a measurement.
{"formula": "CoNi2Pt9", "space_group": "P4/mmm", "property": "magnetocrystalline anisotropy and orbital moments", "method": {"name": "r²SCAN with spin–orbit coupling, in the projected form, by second variation, summed by tetrahedra", "program": "dft", "known_error": "On 20 ferromagnetic metals in our tests, given their measured structures and orders, it had the measured easy direction for 16 and the anisotropy constant within a factor of two for 10, but another order can reverse its sign. r²SCAN has no unique form for spins that can tilt. On 60 random magnets with small cells, in the DFT code but with smearing, older PAW data and coarser k-meshes, the spin–orbit part in its multicollinear form, which we trust less, differed from the projected form's by a median of 21%, and had the other sign for 6. In the projected form, second variation came within 10% of self-consistent runs for 56 of the 58 of those that had both."}, "notes": ["The anisotropy field is 2K/M, the magnetic hardness is √(K/μ₀M²), and the bound on the energy product is for a coercivity as large as that field.", "With so heavy an element, second variation can be a third off a self-consistent result.", "The anisotropy is for 0 K, and includes the dipolar energy. We haven't tested the orbital moments against measurements.", "An element's sites are numbered as they come in the structure.", "The remaining notes are on the crystal's structure and ground state.", "r²SCAN puts the magnetic metals Cr, Fe and Co too low in energy beside many of their compounds, so one that has been made can seem unstable, most of all where that element is among its competing phases.", "r²SCAN can give a metal moments that are too large, or that the real one lacks, and can choose the wrong order."], "values": {"anisotropy_constant_MJ_per_m3": 2.29, "anisotropy_energy_meV_per_magnetic_atom": 0.82, "easy_axis": "c", "direction_is_clear_of_the_k_point_error": true, "anisotropy_field_T": 13, "magnetic_hardness_parameter": 3.81, "bound_on_the_energy_product_kJ_per_m3": 40, "spin_magnetisation_T": 0.45, "orbital_moments_μB": {"spins along c": {"Co": 0.055, "Ni": -0.005, "Pt1": 0.053, "Pt2": 0.07, "Pt3": 0.085, "Pt4": 0.062}, "spins along a": {"Co": 0.059, "Ni": -0.003, "Pt1": 0.058, "Pt2": 0.082, "Pt3": 0.066, "Pt4": 0.063}}}, "structure": {"cell": {"a": 3.858, "c": 11.573}, "sites": [["Co", "1a", 0, 0, 0], ["Ni", "2g", 0, 0, 0.3363], ["Pt", "1c", 0.5, 0.5, 0], ["Pt", "2e", 0, 0.5, 0.5], ["Pt", "2h", 0.5, 0.5, 0.3331], ["Pt", "4i", 0, 0.5, 0.1671]], "relaxed_in": "r²SCAN", "starting_structure": "a calculated one from the Alexandria database"}, "ground_state": {"method": "r²SCAN", "program": "dft", "energy_above_hull_meV_per_atom": 10, "magnetic_order": "ferromagnetic"}, "notes_on_the_results": {"notes": ["Spin–orbit coupling is added to the collinear state by second variation. In r²SCAN the spin moments within atomic spheres are Co 2.31, Ni 1.05, Pt1 0.28, Pt2 0.27, Pt3 0.27, Pt4 0.27 μB. The magnetic atoms are taken to be those of Co and Ni.", "The easy axis is c. Spins at right angles to it, along a, cost 0.82 meV per magnetic atom more, so K = 2.29 MJ/m³, to within about 0.45 from the k-points and how they are summed.", "In meV per magnetic atom, the energy along a less that along c is made of +0.50 from spin–orbit coupling in second variation with smearing, +0.32 from removing the smearing and +0.00 from the dipolar fields between the atoms (without a sample's shape). Half the change in each element's spin–orbit energy is Co −0.05, Ni −0.06, Pt +0.54. That splits what two elements cause together equally between them, and would add up to the first part if second order were exact. The shares leave out what removing the smearing adds, so they are at best a rough guide to which element causes the anisotropy.", "Orbital moments are means over a site's atoms, projected on orthogonalised (Löwdin) atomic orbitals, in second variation, and positive where parallel to the atom's spin.", "The dipolar part is summed over the spin density of the run without spin–orbit coupling. It leaves out each atom's field on itself, taking an atom to be all the points that lie nearest to it.", "In its projected form, r²SCAN sees the spin density only along the direction that is being tested, so a tilt of the spins away from that direction has no exchange field.", "By the DFT code's own check, the state without spin–orbit coupling may be unstable. No lower one was sought, and it could have another anisotropy.", "The finest k-mesh has 7,776 points. The directions' energies are summed on it by tetrahedra, which have no smearing but converge more slowly with the k-mesh. The density, the spin and orbital moments and the elements' shares have a Gaussian smearing of 0.1 eV. The PAW data and the cutoff, of 627 eV, are the defaults of the DFT code."]}, "run_times": {"this_property": ["r²SCAN single point (12 atoms, 288 k-points, spin-polarised): 33 s on 8 vCPUs (Intel Xeon).", "NumPy and SciPy, dipolar sum over the spin density: 6 s on 8 vCPUs (Intel Xeon).", "r²SCAN single point with force-theorem magnetic anisotropy, continued from the converged state, 2 runs (12 atoms, 288 k-points, spin-polarised): 3.2 min (2,304-point k-mesh for the non-self-consistent bands) and 7.4 min (7,776-point k-mesh for the non-self-consistent bands) on 8 vCPUs (Intel Xeon).", "Together these used 90 vCPU-minutes."]}}